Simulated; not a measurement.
{"formula": "Ca2Au6Si", "space_group": "Fm-3m", "property": "plasma frequency and Fermi velocity", "method": {"name": "r²SCAN", "program": "The DFT code and BoltzTraP2 26.3.1", "known_error": "In our tests on 28 metals, its plasma frequencies missed the measured ones by 13% in the median and were mostly too high, most of all in the magnets Fe and FeSn, at 1.7 and 2.6 times the measured."}, "notes": ["BoltzTraP2 interpolated the bands from 120 irreducible k-points. The sums over the Fermi surface are at 300 K, without spin–orbit coupling. The plasma frequency is Drude's, unscreened. All electrons are taken to have one mean free path λ, which isn't calculated. Correlations that make electrons heavier are left out."], "values": {"plasma_frequency_eV": 6.41, "rms_fermi_velocity_1e5_m_per_s": 10.3, "resistivity_times_mean_free_path_1e-16_ohm_m2": 12.9}, "structure": {"cell": {"a": 9.017}, "sites": [["Ca", "8c", 0.25, 0.25, 0.25], ["Au", "24e", 0.2716, 0, 0], ["Si", "4a", 0, 0, 0]], "relaxed_in": "r²SCAN", "starting_structure": "a calculated one from the Open Quantum Materials Database"}, "ground_state": {"method": "r²SCAN", "program": "dft", "energy_above_hull_meV_per_atom": 57, "magnetic_order": "none"}, "notes_on_the_results": {"notes": ["On their own k-mesh, these sums have 0.30 states per eV and atom at the Fermi level."]}, "run_times": {"this_property": ["r²SCAN single point with band energies, 3 runs (9 atoms, 6×6×6 k-mesh): from 9 s (bands at 22 k-points) to 23 s (bands at 120 k-points) on 4 vCPUs (AMD EPYC), summing to 44 s.", "r²SCAN single point with band energies, 2 runs (9 atoms, 6×6×6 k-mesh, bands at 320 k-points): 18 to 19 s each on 16 vCPUs (AMD EPYC).", "BoltzTraP2, band interpolation and Boltzmann transport, 3 runs (9 atoms, 6 bands): from 14 s (22 irreducible k-points) to 17 s (56 irreducible k-points) on 4 vCPUs (AMD EPYC), summing to 45 s.", "Together these used 16 vCPU-minutes."]}}